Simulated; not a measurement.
{"formula": "SrCaMgAsP", "space_group": "Cmc2_1", "property": "Seebeck coefficient against doping and temperature", "of": {"carriers": "electrons"}, "method": {"name": "Boltzmann equation at a constant relaxation time, on r²SCAN's bands with spin–orbit coupling and without rVV10", "program": "The DFT code and BoltzTraP2 26.3.1", "known_error": "In our only tests with gaps over 1 eV in r²SCAN, on three oxides and TiCoSb, whose gaps reach 2.2 eV, it fell short of all 14 measured coefficients, typically by a third. Our checks add no k-points between the lines that a note describes, so a value can occasionally be off by several times what they show, above all where many bands cross near an edge, as in a supercell."}, "notes": ["Each mass is that of one parabolic band with as many electrons and the same conductivity or Seebeck coefficient.", "The values without an axis are for grains of all orientations side by side.", "While one sign of carrier conducts, the coefficient depends on how the relaxation time changes with energy, and not on its length. The second set of values has scattering in proportion to the density of states, which in doped crystals missed measurements by more, nearly always falling short, and sometimes had the wrong sign.", "Doping only moves the Fermi level in the static crystal's bands, which is crude at 10²¹ per cm³. Phonon drag and polarons are left out, and whether the crystal can be so doped or so heated isn't calculated.", "The remaining notes are on the crystal's structure and ground state.", "The gap in r²SCAN+rVV10 is typically 20 to 30% too narrow, by our tests."], "caution": "Some of these results are doubtful; see the notes after them.", "values": {"net_doping_per_cm3": [1e+18, 1e+19, 1e+20, 1e+21], "seebeck_coefficient_microvolt_per_K": {"300 K": [-403, -213, -69, -32], "600 K": [-495, -300, -128, -58], "900 K": [-557, -360, -180, -83]}, "seebeck_coefficient_with_scattering_by_density_of_states_microvolt_per_K": {"300 K": [-356, -169, -40, 5], "600 K": [-442, -247, -78, 21], "900 K": [-492, -295, -111, 16]}, "seebeck_coefficient_by_axis_microvolt_per_K": {"a": {"300 K": [-403, -212, -69, -29], "600 K": [-495, -300, -127, -54], "900 K": [-555, -359, -178, -76]}, "b": {"300 K": [-404, -213, -69, 13], "600 K": [-494, -299, -123, 2], "900 K": [-546, -349, -163, -27]}, "c": {"300 K": [-403, -213, -69, -55], "600 K": [-498, -303, -134, -89], "900 K": [-571, -376, -202, -120]}}, "conductivity_over_relaxation_time_1e18_per_ohm_m_s": {"300 K": [0.075, 0.74, 6.8, 39], "600 K": [0.07, 0.69, 6.4, 38], "900 K": [0.063, 0.63, 5.8, 36]}, "conductivity_over_relaxation_time_by_axis_1e18_per_ohm_m_s": {"a": {"300 K": [0.16, 1.6, 14, 81], "600 K": [0.15, 1.5, 14, 78], "900 K": [0.13, 1.3, 12, 74]}, "b": {"300 K": [0.029, 0.29, 2.7, 9.8], "600 K": [0.027, 0.27, 2.5, 9.1], "900 K": [0.024, 0.24, 2.2, 8.6]}, "c": {"300 K": [0.035, 0.35, 3.2, 28], "600 K": [0.033, 0.33, 3.1, 27], "900 K": [0.031, 0.31, 2.9, 26]}}, "undoped_seebeck_coefficient_microvolt_per_K": {"900 K": -348}, "undoped_seebeck_coefficient_with_scattering_by_density_of_states_microvolt_per_K": {"900 K": -646}, "undoped_seebeck_coefficient_by_axis_microvolt_per_K": {"a": {"900 K": -642}, "b": {"900 K": -382}, "c": {"900 K": 261}}, "undoped_conductivity_over_relaxation_time_1e18_per_ohm_m_s": {"900 K": 0.00068}, "undoped_conductivity_over_relaxation_time_by_axis_1e18_per_ohm_m_s": {"a": {"900 K": 0.0012}, "b": {"900 K": 0.00025}, "c": {"900 K": 0.0006}}, "undoped_carriers_of_each_sign_per_cm3": {"900 K": 7500000000000000.0}, "fermi_level_above_the_conduction_band_bottom_eV": {"300 K": [-0.05, 0.01, 0.15, 0.47], "600 K": [-0.17, -0.04, 0.13, 0.46], "900 K": [-0.31, -0.12, 0.09, 0.43]}, "conductivity_mass_in_electron_masses": {"300 K": [0.38, 0.38, 0.42, 0.71], "600 K": [0.4, 0.41, 0.44, 0.74], "900 K": [0.44, 0.45, 0.48, 0.78]}, "seebeck_mass_in_electron_masses": {"300 K": [0.49, 0.5, 0.51, 1.1], "600 K": [0.51, 0.51, 0.53, 0.98], "900 K": [0.54, 0.55, 0.58, 0.96]}, "highest_power_factor_over_relaxation_time_1e10_W_per_m_K2_s": {"300 K": 4.0, "600 K": 13, "900 K": 25}, "doping_at_that_power_factor_per_cm3": {"300 K": 9e+20, "600 K": 1e+21, "900 K": 1e+21}, "seebeck_coefficient_at_that_power_factor_microvolt_per_K": {"300 K": -33, "600 K": -58, "900 K": -83}, "with_a_coefficient_of_at_least_100_microvolt_per_K": {"highest_power_factor_over_relaxation_time_1e10_W_per_m_K2_s": {"300 K": 3.9, "600 K": 10, "900 K": 23}, "doping_at_that_power_factor_per_cm3": {"300 K": 3e+19, "600 K": 9e+19, "900 K": 5e+20}, "seebeck_coefficient_at_that_power_factor_microvolt_per_K": {"300 K": -135, "600 K": -135, "900 K": -100}}, "gap_of_these_bands_eV": 1.45}, "structure": {"cell": {"a": 4.305, "b": 16.632, "c": 7.163}, "sites": [["Sr", "4a", 0, 0.2038, 0], ["Ca", "4a", 0, 0.0328, 0.3295], ["Mg", "4a", 0, 0.4041, 0.1667], ["As", "4a", 0, 0.4405, 0.5368], ["P", "4a", 0, 0.168, 0.5753]], "relaxed_in": "r²SCAN+rVV10", "starting_structure": "a calculated one from the Open Quantum Materials Database"}, "ground_state": {"method": "r²SCAN+rVV10", "program": "dft", "energy_above_hull_meV_per_atom": 1, "magnetic_order": "none"}, "notes_on_the_results": {"notes": ["The bands have a gap of 1.45 eV, against a gap of 1.49 eV without spin–orbit coupling.", "Within 0.3 eV of their bottom, the conduction bands have minima at the zone-boundary point k = (0, 1, 0) (one valley). Here k is in the reciprocal axes of the conventional cell. Valleys with a barrier of under 15 meV between them count as one. Where two bands cross, the interpolation can make the crossing look like a valley.", "The sums count the calculated bands' states within 1.2 eV of the band edges, with BoltzTraP2's limit on the Fermi function's argument (fd._FD_XMAX) set to 60. For the second set, our script finds the mean squared velocity at each energy in bins of 0.005 meV, on up to eight randomly shifted k-meshes.", "BoltzTraP2 interpolated the bands from 361 k-points that symmetry leaves distinct, and misses further points near the edges by about 2 meV. The crystal's lattice planes lie up to 8.3 Å apart, so each k-point near a band edge was put on a line of 12 across the zone, at right angles to those planes. As a check, the sums were repeated with lines of half as many, and with a Fourier series that is smoother from one line to the next, each time with other random shifts. That changes the given tables of Seebeck coefficients and conductivities by 1% or less, with a coefficient's size taken as at least 86 μV/K and at most 500.", "The undoped values hang on the gap, and the coefficient above all on the assumption that electrons and holes have the same relaxation time. At 900 K they hold only for a perfect crystal, since a real one's defects can outnumber so few carriers. At 300 and 600 K so few carriers cross the gap that they aren't given.", "The highest power factor is sought among the dopings of 10¹⁷ to 10²¹ per cm³ that give the coefficient the carriers' own sign, and leave the Fermi level within 0.5 eV of the gap. At 600 and 900 K it is still rising at one of those limits. At 300, 600 and 900 K its coefficient is under 100 μV/K in size, so the carriers' own conduction of heat would leave a poor thermoelectric."]}, "run_times": {"this_property": ["r²SCAN single point, 2 runs (10 atoms): 16 s (48 k-points) and 21 s (162 k-points) on 4 vCPUs (AMD EPYC).", "r²SCAN single point with band energies, 2 runs (10 atoms, 48 k-points): 20 s (bands at 8 k-points) and 29 s (bands at 67 k-points) on 4 vCPUs (AMD EPYC).", "r²SCAN+SOC single point with band energies, 3 runs (10 atoms, 48 k-points): from 28 s (bands at 40 k-points) to 48 s (bands at 99 k-points) on 16 vCPUs (Intel Xeon), summing to 1.9 min.", "r²SCAN+SOC single point with band energies (10 atoms, 48 k-points, bands at 189 k-points): 2.9 min on 16 vCPUs (Intel Xeon).", "BoltzTraP2, band interpolation and Boltzmann transport, 3 runs (10 atoms, 18 bands): from 15 s (361 irreducible k-points) to 18 s (247 irreducible k-points) on 4 vCPUs (Intel Xeon), summing to 49 s.", "BoltzTraP2, band interpolation and search for valleys (10 atoms, 18 bands, 178 irreducible k-points): 3 s on 4 vCPUs (Intel Xeon).", "Together these used 87 vCPU-minutes."]}}